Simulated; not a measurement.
{"formula": "Ca4Al2Si2O11", "space_group": "C2", "property": "surface energy and band edges", "of": {"face": "(3 1 -1)", "terminations": ["half a plane of O, with 2 O at 1.07 Å beneath it as cut", "half a plane of O, with CaO2 at 1.14 Å beneath it as cut"]}, "method": {"name": "r²SCAN on a slab, with HSE06 for the band edges that are marked so", "program": "dft", "known_error": "We haven't tested such a face's values against measurement."}, "notes": ["The cut leaves half of one plane on each side, and a face that ends in a whole plane can have very different values.", "The slab's two sides differ, so its energy and stress are their means, and any pair of numbers is in the order of the terminations.", "The slab is bare and stoichiometric. A learned potential (PET-OMat) chose its cut and starting positions, from which r²SCAN relaxed it, with its middle held. A reconstruction may have been missed.", "The remaining notes are on the crystal's structure and ground state.", "The gap in r²SCAN is typically 20 to 30% too narrow, by our tests."], "caution": "Some of these results are doubtful; see the notes after them.", "values": {"mean_surface_energy_J_per_m2": 1.18, "ionisation_energy_eV": null, "electron_affinity_eV": null, "mean_tensile_surface_stress_averaged_over_directions_N_per_m": 1.9, "outer_atoms_move_out_from_slab_middle_A": [{"O": {"least": -0.17, "greatest": 0.11}}, {"O": {"least": -0.13, "greatest": 0.11}}]}, "structure": {"cell": {"a": 9.146, "b": 5.206, "c": 9.125, "beta": 109.52}, "sites": [["Ca", "2a", 0, 0, 0], ["Ca", "2b", 0, 0.5685, 0.5], ["Ca", "4c", 0.2382, 0.5061, 0.2215], ["Al", "4c", 0.1277, 0.507, 0.8793], ["Si", "4c", 0.1095, 0.0157, 0.3389], ["O", "2a", 0, 0.5334, 0], ["O", "4c", 0.0163, 0.7931, 0.7535], ["O", "4c", 0.0203, 0.2893, 0.2812], ["O", "4c", 0.1662, 0.9541, 0.5193], ["O", "4c", 0.2249, 0.2251, 0.9906], ["O", "4c", 0.2483, 0.9957, 0.2622]], "relaxed_in": "r²SCAN", "starting_structure": "a calculated one from the Materials Cloud three-dimensional crystals database, as copied in the data set Massive Atomic Diversity", "slab": {"atoms": 114, "thickness_A": 15.8, "surface_cell": {"a": 9.05, "b": 9.11, "gamma": 109.3}}}, "ground_state": {"method": "r²SCAN", "program": "dft", "energy_above_hull_meV_per_atom": 34, "magnetic_order": "none"}, "notes_on_the_results": {"notes": ["Once relaxed, the slab seems to have an electric field inside, which tilts its levels from one face to the other. So its levels are unreliable, and aren't given as values.", "Relaxing moves Ca atoms by up to 1.8 Å, so the values are of a face that has rearranged, and may no longer end as it was cut.", "The surface stress isn't converged with thickness: a thinner slab gives 2.2 N/m.", "The cut breaks 24.4 Ca–O (2.39 to 2.87 Å) and 7.7 Al–O (1.84 to 1.98 Å) bonds per nm², besides 2.6 Ca–O (3.17 Å) contacts, for the two new faces together.", "Another cut of this face gives 1.2 J/m², as the mean of its two sides."]}, "run_times": {"this_property": ["The learned potential PET-OMat, first guess at the structure, which DFT may not use (19 atoms): 9 s on 4 vCPUs (Intel Xeon).", "The learned potential PET-OMat, screening and relaxations of candidate slabs, 4 runs (at most 128 atoms): from 2.0 min (1 face) to 12 min (15 faces) on 16 vCPUs (AMD EPYC), summing to 24 min.", "r²SCAN single point, 23 runs: from 13 s (57 atoms, 6 k-points, cell with vacuum) to 4.7 min (95 atoms, 66 k-points, cell with vacuum) on 16 vCPUs, summing to 34 min.", "r²SCAN single point, 5 runs: from 16 s (19 atoms, 72 k-points) to 2.9 min (57 atoms, 12 k-points, cell with vacuum) on 4 vCPUs, summing to 4.7 min.", "r²SCAN single point, 2 runs (cell with vacuum): 40 s (114 atoms, 6 k-points) and 47 s (76 atoms, 9 k-points) on 16 vCPUs (AMD EPYC).", "r²SCAN relaxation in a fixed cell (114 atoms, 4 k-points, cell with vacuum, 12 steps): 2.0 min on 16 vCPUs (AMD EPYC).", "r²SCAN relaxation in a fixed cell, 2 runs (cell with vacuum, 6 steps): 66 s (57 atoms, 8 k-points) and 75 s (76 atoms, 4 k-points) on 4 vCPUs (AMD EPYC).", "r²SCAN relaxation in a fixed cell, 7 runs (cell with vacuum): from 27 s (57 atoms, 8 k-points, 7 steps) to 2.7 min (190 atoms, 4 k-points, 8 steps) on 16 vCPUs (AMD EPYC), summing to 7.7 min.", "r²SCAN single point with band energies, 5 runs (cell with vacuum): from 95 s (95 atoms, 12 k-points, bands at 18 k-points) to 5.5 min (190 atoms, 6 k-points, bands at 14 k-points) on 16 vCPUs (AMD EPYC), summing to 14 min.", "r²SCAN single point with band energies, 2 runs (19 atoms, bands at 1 k-point): 9 s (24 k-points) and 9 s (32 k-points) on 4 vCPUs (AMD EPYC).", "HSE06 single point with band energies (19 atoms, 24 k-points, bands at 1 k-point): 22 s on 16 vCPUs (AMD EPYC).", "HSE06 single point, 5 runs (cell with vacuum): from 64 s (57 atoms, 6 k-points) to 2.7 min (114 atoms, 4 k-points) on 16 vCPUs (AMD EPYC), summing to 7.7 min.", "Together these used 25 vCPU-hours.", "These runs were for 7 cuts of its faces together."]}}